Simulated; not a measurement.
{"formula": "Ta3MnFe8", "space_group": "R3m", "property": "Bader charges", "method": {"name": "r²SCAN, with Bader's analysis of the density", "program": "our DFT code", "known_error": "In our tests on over 100 crystals, our DFT code's and VASP's mean charges of an element differed by 0.01 e in the median, and by about 0.3 e at most, in perchlorates, where our DFT code's match a calculation with all the electrons."}, "notes": ["Sites are numbered by element in the order of the structure's list, and are given only where an element's atoms differ by 0.05 e or more.", "A Bader charge is not an oxidation state: in a salt it's usually smaller, and in an alloy it also counts how the atoms share the space.", "Our own script averages the atoms' charges, and gives any maximum of the density on a bond between two like atoms of a non-metal or metalloid to those atoms.", "Electrons between the atoms, as in an electride, count as an atom's unless the density has a maximum there.", "The values leave out spin–orbit coupling.", "The remaining notes are on the crystal's structure and ground state.", "r²SCAN can give a metal moments that are too large, or that the real one lacks, and can choose the wrong order."], "structure": {"cell": {"a": 4.819, "c": 23.648}, "sites": [["Ta", "3a", 0, 0, 0], ["Ta", "3a", 0, 0, 0.1269], ["Ta", "3a", 0, 0, 0.5065], ["Mn", "3a", 0, 0, 0.6282], ["Fe", "3a", 0, 0, 0.3152], ["Fe", "3a", 0, 0, 0.8151], ["Fe", "9b", 0.1667, 0.8333, 0.3985], ["Fe", "9b", 0.1671, 0.8329, 0.8987]], "relaxed_in": "r²SCAN", "starting_structure": "a calculated one from the Alexandria database"}, "values": {"mean_charges_e": {"Ta": 0.9, "Mn": 0.39, "Fe": -0.39}, "charges_of_unlike_sites_e": {"Ta1": 0.93, "Ta2": 0.87, "Ta3": 0.9, "Fe1": -0.35, "Fe2": -0.43, "Fe3": -0.39, "Fe4": -0.38}, "mean_basin_volumes_Å3": {"Ta": 15.2, "Mn": 12.5, "Fe": 12.6}}, "ground_state": {"method": "r²SCAN", "program": "our DFT code", "energy_above_hull_meV_per_atom": 0, "magnetic_order": "ferrimagnetic"}, "run_times": {"this_property": ["Our DFT code, r²SCAN single point with Bader charges (12 atoms, 500 k-points, spin-polarised): 48 s on 16 vCPUs (AMD EPYC)."]}}